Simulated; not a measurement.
{"formula": "Mg5TeSe4", "space_group": "P3m1", "property": "Raman spectrum", "method": {"name": "harmonic modes at Γ, from force constants by displacements in r²SCAN+rVV10, and Born charges and Raman tensors by perturbation theory in r²SCAN, with Placzek's formula for a powder's areas at 532 nm and 300 K, off resonance", "program": "The DFT code, with our own scripts for the modes, their symmetries and their areas", "known_error": "In our tests on 40 insulators, half of 110 measured Raman lines were met within 1.4%, and nine in ten within 7%."}, "notes": ["Strongest means of largest area. Widths aren't calculated, and a narrow line may stand taller.", "Polar modes are given at their transverse frequencies, with only the Raman area that is scattered near those. Their longitudinal and oblique waves scatter at other frequencies, and are left out of the lines, the total and the shares.", "Stability away from Γ wasn't calculated.", "The values leave out spin–orbit coupling.", "The remaining notes are on the crystal's structure and ground state.", "The gap in r²SCAN+rVV10 is typically 20 to 30% too narrow, by our tests.", "With spin–orbit coupling a gap in r²SCAN+rVV10 is usually too narrow, so it needn't be nearer the real one than the gap without."], "caution": "Some of these results are doubtful; see the notes after them.", "structure": {"cell": {"a": 4.278, "c": 34.588}, "sites": [["Mg", "1a", 0, 0, 0], ["Mg", "1a", 0, 0, 0.1933], ["Mg", "1a", 0, 0, 0.3869], ["Mg", "1a", 0, 0, 0.5804], ["Mg", "1a", 0, 0, 0.7903], ["Mg", "1b", "1/3", "2/3", 0.0966], ["Mg", "1b", "1/3", "2/3", 0.2901], ["Mg", "1b", "1/3", "2/3", 0.4837], ["Mg", "1b", "1/3", "2/3", 0.6772], ["Mg", "1b", "1/3", "2/3", 0.8869], ["Te", "1a", 0, 0, 0.7096], ["Te", "1a", 0, 0, 0.9193], ["Se", "1a", 0, 0, 0.119], ["Se", "1a", 0, 0, 0.3125], ["Se", "1a", 0, 0, 0.5061], ["Se", "1b", "1/3", "2/3", 0.0222], ["Se", "1b", "1/3", "2/3", 0.2158], ["Se", "1b", "1/3", "2/3", 0.4093], ["Se", "1b", "1/3", "2/3", 0.6029], ["Se", "1b", "1/3", "2/3", 0.8126]], "relaxed_in": "r²SCAN+rVV10", "starting_structure": "a calculated one from the Alexandria database"}, "values": {"lines_allowed_by_symmetry": 38, "strongest_line_cm-1": null, "strongest_line_percent_of_area": null, "strongest_line_efficiency_1e-9_per_cm_per_sr": null, "total_efficiency_1e-9_per_cm_per_sr": null, "lines": [{"frequency_cm-1": 19, "symmetry": "E", "area_percent_of_strongest": null, "kinetic_energy_and_motion": "Se 53%, Te 26%, Mg 21%"}, {"frequency_cm-1": 145, "symmetry": "A1", "area_percent_of_strongest": null, "kinetic_energy_and_motion": "Se 65%, Te 28%"}, {"frequency_cm-1": 152, "symmetry": "A1", "area_percent_of_strongest": null, "kinetic_energy_and_motion": "Se 86%"}, {"frequency_cm-1": 254, "symmetry": "A1", "area_percent_of_strongest": null, "kinetic_energy_and_motion": "Mg 82%; stretches Mg–Se and Mg–Te"}, {"frequency_cm-1": 263, "symmetry": "E", "area_percent_of_strongest": null, "kinetic_energy_and_motion": "Mg 78%, Se 21%; stretches Mg–Se"}, {"frequency_cm-1": 268, "symmetry": "E", "area_percent_of_strongest": null, "kinetic_energy_and_motion": "Mg 80%; stretches Mg–Se and Mg–Te"}, {"frequency_cm-1": 268, "symmetry": "E", "area_percent_of_strongest": null, "kinetic_energy_and_motion": "Mg 77%, Se 22%; stretches Mg–Se"}, {"frequency_cm-1": 321, "symmetry": "A1", "area_percent_of_strongest": null, "kinetic_energy_and_motion": "Mg 81%, Se 18%; stretches Mg–Se"}, {"frequency_cm-1": 333, "symmetry": "A1", "area_percent_of_strongest": null, "kinetic_energy_and_motion": "Mg 82%; stretches Mg–Se"}, {"frequency_cm-1": 335, "symmetry": "A1", "area_percent_of_strongest": null, "kinetic_energy_and_motion": "Mg 81%, Se 17%; stretches Mg–Se"}], "other_lines_cm-1": [19, 32, 37, 44, 44, 45, 46, 53, 58, 60, 83, 91, 120, 128, 161, 264, 264, 265, 265, 266, 267, 268, 286, 294], "optical_modes_by_where_symmetry_allows_them": {"Raman and infrared": "19A1 + 19E"}, "mean_electronic_permittivity": 4.43}, "ground_state": {"method": "r²SCAN+rVV10", "program": "dft", "energy_above_hull_meV_per_atom": 31, "magnetic_order": "none"}, "notes_on_the_results": {"notes": ["Of the 38 lines, 10 are described in full, and 4 of the highest aren't listed at all.", "The program's own bound on the numerical error of the Raman tensors, in r²SCAN, stayed over a quarter of their largest entry on the meshes that were tried. So the lines' areas are unsettled, and nothing that rests on them counts as a value.", "Its lines under 50 cm⁻¹ aren't counted among the strongest, in the shares or in the efficiencies. They lie close to the laser's own line, and their areas go nearly as the inverse square of an unsure frequency. As calculated, and in percent of the strongest line above 50 cm⁻¹, those areas are 3 at 19, 1 at 19, under 1 at 32, under 1 at 37, 7 at 44, 1 at 44, 27 at 45 and under 1 at 46 cm⁻¹.", "By the unsettled areas, the line of largest area above 50 cm⁻¹, at 254 cm⁻¹ and of symmetry A1, has an efficiency of 31.7 × 10⁻⁹ per cm and steradian, and 31% of the area of all the transverse lines above 50 cm⁻¹. Together, they have 102 in the same unit.", "The Raman tensors hadn't settled with the k-points and the real-space grids. The DFT code bounds their error by 95% of the largest entry, and a strength goes as their square.", "With a least direct gap of only 2.12 eV in r²SCAN+rVV10, the Raman strengths are rough, and in our test a gap of 1.2 eV gave ZnO the wrong strongest line. They grow fast as a gap narrows, so any error in the gap shows in them, and a laser of 2.33 eV that is near the real gap, or above it, gives other strengths, by resonance.", "The lowest frequency is too near zero to tell whether the crystal would distort, since for such a vibration a real one under 20 cm⁻¹ can't be told from an imaginary one."]}, "run_times": {"this_property": ["r²SCAN+rVV10 finite-difference Γ-point phonons with their ground state (20 atoms, 49 k-points): 21 min on 16 vCPUs (AMD EPYC).", "r²SCAN DFPT permittivity and Born charges with their ground state (20 atoms, 49 k-points, 196-point k-mesh for the field's response in a reduced basis): 8.4 min on 16 vCPUs (AMD EPYC).", "r²SCAN DFPT Raman tensors and χ⁽²⁾ with their ground state, 2 runs (20 atoms, 196-point k-mesh for the field's response in a reduced basis): 37 min (49 k-points) and 89 min (36 k-points) on 32 vCPUs (AMD EPYC).", "Together these used 75 vCPU-hours."]}}